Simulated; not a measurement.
{"material": "amorphous Hf₅₅Y₄₅ oxide", "family": "amorphous high-κ oxides", "design": {"base": "Hf", "second": "Y", "second_percent": 45, "third": null, "third_percent": 0, "fourth": null, "fourth_percent": 0, "nitrogen": 0}, "nominal_atomic_percent": {"Hf": 19.82, "O": 63.96, "Y": 16.22}, "method": "One cell of this glass, which learned potentials quenched from the melt and DFT then relaxed. One cell's values scatter about the glass's. Springs kept the hot anions from pairing. So fast a quench leaves more disorder than a real glass has, and the composition may really crystallise or unmix. VASP then calculated the cells in r²SCAN+rVV10 at one k-point, without spin. A cell counts as relaxed if no force is over 0.15 eV/Å. A learned potential proposes how the ions follow a strain or a field, and directions in which it slides are pinned. That can leave one cell's modulus a fifth too high. The moduli are Voigt's averages, an upper bound. Neighbours are counted within 1.32 times the cation's usual distance to its three nearest anions, and their means are over the cations. The mean bond length averages each kind of bond's median. The formation energy is from the elements' crystals and molecules, whose runs had their own cutoff and k-meshes, with no correction. The electrons' responses are plain r²SCAN's. The spectrum is of independent electrons on a finer mesh, with the empty bands raised by HSE06's shift. Tauc's line is fitted where α is 30,000 to 200,000 per cm, and no gap is given where it ends well below the cells' lowest transitions. The index is at 633 nm, from ε∞ in a finite field, with that spectrum's dispersion.", "check_against_measurements": {"summary": "Against measurements on dense films and bulk glasses of oxides and oxynitrides, this method's mean error, and its root-mean-square error in a change, were: density 1% low and 5% (45 cases); Young's modulus 18% low and 21% (29 cases); index 1% high and 3% (34 cases); dielectric constant κ 3% low and 37% (76 cases); Tauc gap 13% low and 23% (31 cases, and 1 with no value). Over amorphous materials of all sorts, they were 1% high and 2% for 50 bond lengths, and 1% high and 13% for 53 coordination numbers. No formation energy or thermal conductivity was compared.", "properties": {"density": {"bar": "met", "least_change_taken_as_resolved": "12%"}, "Young's modulus": {"bar": "missed, with an error in a change of 21% (23% among films), against a bar of 11% and 64% for predicting no change", "least_change_taken_as_resolved": "26%"}, "refractive index": {"bar": "missed, with an error in a change of 4.1% among films, against a bar of 3.5% and 19% for predicting no change", "least_change_taken_as_resolved": "7%"}, "dielectric constant κ": {"bar": "missed, with an error in a change of 37% (45% among films), against a bar of 15% and 90% for predicting no change", "least_change_taken_as_resolved": "57%"}, "Tauc gap": {"bar": "missed, with an error in a change of 23%, against a bar of 9% and 39% for predicting no change", "least_change_taken_as_resolved": "26%"}, "mean bond length": {"bar": "missed, with an error in a change of 2.7% among films, against a bar of 2% and 22% for predicting no change", "least_change_taken_as_resolved": "4%"}, "mean coordination number": {"bar": "missed, with an error in a change of 13% (15% among films), against a bar of 10% and 69% for predicting no change", "least_change_taken_as_resolved": "17%"}}}, "atoms_in_the_cell": {"Hf": 19, "O": 62, "Y": 16}, "density_g_per_cm3": 7.81, "youngs_modulus_gpa": 134.388, "mean_coordination": 6.543, "mean_bond_length_angstrom": 2.203, "formation_energy_ev_per_atom": -3.825, "bulk_modulus_gpa": 114.866, "shear_modulus_gpa": 51.49, "failures": [], "structure_from_the_learned_potential": {"cubic_cell_side_angstrom": 10.759, "positions_angstrom": {"Hf": [[8.89, 8.992, 8.761], [5.929, 10.188, 9.436], [3.362, 7.866, 6.986], [0.665, 5.877, 6.912], [0.717, 5.292, 1.902], [5.753, 6.838, 8.837], [10.601, 9.544, 1.389], [0.21, 8.315, 4.17], [1.993, 2.735, 4.897], [8.332, 6.797, 6.211], [3.925, 4.097, 2.53], [8.515, 3.754, 2.042], [7.688, 1.729, 7.501], [3.208, 6.662, 4.072], [5.902, 3.518, 9.927], [3.131, 10.149, 3.81], [9.422, 3.882, 5.025], [2.146, 10.627, 10.013], [5.445, 1.5, 4.586]], "O": [[9.516, 8.514, 10.734], [9.641, 8.257, 2.686], [2.079, 1.78, 9.07], [7.345, 2.853, 0.528], [1.886, 6.223, 0.412], [0.731, 3.983, 5.981], [6.985, 5.457, 9.989], [3.936, 2.72, 5.727], [10.03, 2.875, 1.093], [2.84, 10.074, 8.067], [1.578, 7.457, 7.955], [1.548, 8.875, 0.251], [1.624, 1.396, 6.43], [4.266, 6.204, 7.544], [9.948, 5.685, 0.483], [6.866, 6.017, 7.359], [6.029, 0.356, 7.5], [7.353, 7.881, 4.739], [4.163, 6.03, 2.242], [7.967, 8.69, 7.054], [5.354, 1.473, 9.686], [7.088, 3.448, 8.268], [10.318, 7.016, 5.594], [4.515, 7.831, 5.255], [7.83, 5.219, 4.927], [9.279, 2.034, 6.243], [2.002, 3.791, 1.295], [9.116, 0.105, 2.105], [7.096, 0.159, 4.59], [2.799, 0.867, 0.841], [3.455, 8.422, 2.899], [8.039, 0.107, 8.962], [7.409, 5.36, 2.008], [7.009, 8.322, 9.714], [6.74, 10.717, 0.591], [10.197, 9.824, 5.275], [1.304, 6.833, 3.124], [2.309, 6.289, 5.833], [2.775, 1.46, 3.49], [5.022, 10.682, 2.973], [1.089, 9.971, 2.961], [4.731, 5.145, 4.459], [4.367, 6.29, 10.15], [4.385, 3.664, 8.492], [0.253, 0.43, 0.231], [8.271, 2.737, 3.705], [5.291, 2.663, 2.957], [2.305, 4.429, 3.695], [6.528, 2.507, 5.957], [4.258, 0.025, 5.461], [5.113, 8.624, 7.954], [10.02, 4.72, 3.236], [0.214, 2.214, 3.971], [0.874, 4.77, 8.695], [9.428, 4.904, 6.876], [9.53, 6.946, 8.402], [4.201, 9.734, 10.452], [4.452, 3.554, 0.584], [9.324, 2.476, 8.932], [2.078, 8.908, 5.266], [10.716, 9.762, 8.627], [6.435, 7.889, 1.888]], "Y": [[8.812, 1.233, 0.04], [5.383, 4.428, 6.501], [8.859, 4.745, 8.992], [0.436, 2.649, 7.879], [9.3, 0.778, 4.296], [3.598, 7.779, 0.827], [4.882, 1.201, 1.149], [0.991, 10.098, 6.811], [2.844, 4.541, 9.977], [7.068, 9.77, 2.547], [6.134, 9.332, 5.965], [7.971, 6.973, 0.671], [6.362, 6.375, 3.552], [3.836, 1.405, 7.587], [1.083, 1.81, 1.847], [0.494, 7.228, 9.874]]}}, "structure_relaxed_by_dft": {"cubic_cell_side_angstrom": 10.727, "positions_angstrom": {"Hf": [[8.886, 8.966, 8.721], [5.921, 10.151, 9.396], [3.35, 7.85, 6.972], [0.644, 5.882, 6.906], [0.737, 5.252, 1.925], [5.744, 6.819, 8.806], [10.577, 9.505, 1.373], [0.189, 8.297, 4.153], [1.985, 2.757, 4.889], [8.3, 6.78, 6.179], [3.908, 4.064, 2.519], [8.486, 3.747, 2.032], [7.674, 1.723, 7.48], [3.178, 6.631, 4.063], [5.89, 3.526, 9.897], [3.116, 10.127, 3.784], [9.391, 3.868, 5.013], [2.133, 10.574, 9.974], [5.42, 1.5, 4.565]], "O": [[9.501, 8.484, 10.68], [9.577, 8.235, 2.661], [2.086, 1.778, 9.068], [7.312, 2.843, 0.527], [1.896, 6.176, 0.444], [0.732, 3.983, 5.985], [6.97, 5.446, 9.963], [3.93, 2.724, 5.694], [10.007, 2.862, 1.091], [2.835, 10.035, 8.033], [1.574, 7.448, 7.953], [1.549, 8.828, 0.26], [1.644, 1.417, 6.419], [4.259, 6.187, 7.515], [9.91, 5.655, 0.496], [6.856, 6.002, 7.343], [6.015, 0.35, 7.467], [7.331, 7.881, 4.69], [4.152, 5.999, 2.239], [7.943, 8.665, 7.02], [5.356, 1.471, 9.646], [7.066, 3.444, 8.238], [10.275, 6.996, 5.564], [4.501, 7.802, 5.235], [7.787, 5.206, 4.909], [9.267, 2.024, 6.229], [2.009, 3.74, 1.315], [9.099, 0.11, 2.1], [7.078, 0.164, 4.576], [2.787, 0.817, 0.859], [3.421, 8.393, 2.89], [8.024, 0.103, 8.924], [7.373, 5.351, 2.006], [7.012, 8.296, 9.67], [6.742, 10.668, 0.585], [10.153, 9.797, 5.27], [1.276, 6.827, 3.118], [2.284, 6.28, 5.826], [2.779, 1.484, 3.481], [5.008, 10.642, 2.967], [1.074, 9.97, 2.957], [4.697, 5.115, 4.448], [4.364, 6.24, 10.117], [4.371, 3.654, 8.464], [0.245, 0.416, 0.215], [8.243, 2.728, 3.693], [5.291, 2.65, 2.934], [2.268, 4.46, 3.674], [6.516, 2.492, 5.94], [4.231, 0.026, 5.445], [5.098, 8.607, 7.933], [9.979, 4.716, 3.235], [0.213, 2.229, 3.972], [0.843, 4.767, 8.694], [9.39, 4.895, 6.853], [9.535, 6.932, 8.345], [4.196, 9.707, 10.413], [4.442, 3.534, 0.585], [9.282, 2.463, 8.901], [2.057, 8.878, 5.232], [10.699, 9.791, 8.592], [6.354, 7.869, 1.851]], "Y": [[8.779, 1.218, 0.048], [5.381, 4.416, 6.476], [8.843, 4.728, 8.978], [0.437, 2.642, 7.876], [9.271, 0.779, 4.277], [3.634, 7.743, 0.834], [4.877, 1.184, 1.128], [0.998, 10.093, 6.77], [2.833, 4.499, 9.955], [7.063, 9.72, 2.556], [6.111, 9.308, 5.938], [7.944, 6.963, 0.683], [6.312, 6.361, 3.538], [3.832, 1.407, 7.562], [1.072, 1.771, 1.853], [0.5, 7.163, 9.868]]}}, "run_times": ["melt and quench on the learned potential PET-MAD-S 1.6 (with VASP's single points, to correct its pressure), 6 runs (97 to 100 atoms): 3,590 to 10,285 s each on 4 vCPUs (AMD EPYC, Intel Xeon).", "r²SCAN+rVV10 relaxation in VASP, 6 runs (97 to 100 atoms): 322 to 1,553 s each on 16 vCPUs (AMD EPYC).", "r²SCAN response to a field in VASP, 4 runs (97 to 100 atoms): 1,778 to 2,303 s each on 16 vCPUs (AMD EPYC).", "r²SCAN+rVV10 force constants in VASP, 4 runs (97 to 100 atoms): 570 to 921 s each on 16 vCPUs (AMD EPYC, Intel Xeon).", "r²SCAN+rVV10 elastic constants in VASP, 6 runs (97 to 100 atoms): 1,120 to 1,999 s each on 16 vCPUs (AMD EPYC, Intel Xeon).", "HSE06 levels in VASP, 4 runs (97 to 100 atoms): 174 to 496 s each on 16 vCPUs (AMD EPYC, Intel Xeon).", "r²SCAN optical spectrum in VASP, 4 runs (97 to 100 atoms): 530 to 1,240 s each on 16 vCPUs (AMD EPYC, Intel Xeon)."]}